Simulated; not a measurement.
{"formula": "ZnSe2O5", "space_group": "Pbcn", "property": "point defect", "of": {"defect": "C on O's site", "site": ["O", "4c", 0, 0.4309, 0.25]}, "method": {"name": "HSE06 supercell at one k-point, with the atoms held where r²SCAN left them after a search in PBEsol, and corrected for its size", "program": "VASP 6.6.1, with our DFT code for the band gap and the permittivities, and pydefect 0.10.1 for the correction"}, "notes": ["The remaining notes are on the crystal's structure and ground state.", "The gap in r²SCAN is typically 20 to 30% too narrow, by our tests."], "caution": "Some of these results are doubtful; see the notes after them.", "structure": {"cell": {"a": 6.801, "b": 10.436, "c": 6.055}, "sites": [["Zn", "4c", 0, 0.0597, 0.25], ["Se", "8d", 0.1319, 0.3453, 0.0296], ["O", "4c", 0, 0.4309, 0.25], ["O", "8d", 0.1579, 0.0668, 0.5448], ["O", "8d", 0.1951, 0.2097, 0.1569]], "relaxed_in": "r²SCAN", "starting_structure": "a calculated one from the Materials Project"}, "values": {"host_band_gap_eV": 4.41, "stable_charges": [4, 3, 2, 1, 0, -2], "further_charges_may_be_stable": true, "transition_levels": [{"charges": "+4/+3", "above_valence_band_eV": 0.88, "below_conduction_band_eV": 3.53}, {"charges": "+3/+2", "above_valence_band_eV": 1.05, "below_conduction_band_eV": 3.36}, {"charges": "+2/+1", "above_valence_band_eV": 1.37, "below_conduction_band_eV": 3.03}, {"charges": "+1/0", "above_valence_band_eV": 2.32, "below_conduction_band_eV": 2.09}, {"charges": "0/-2", "above_valence_band_eV": 2.45, "below_conduction_band_eV": 1.95}]}, "ground_state": {"method": "r²SCAN", "program": "our DFT code", "energy_above_hull_meV_per_atom": 0, "magnetic_order": "none"}, "notes_on_the_results": {"notes": ["Charges from +4 to −2 were calculated, in a supercell of 128 atoms whose images lie 12.5 Å apart. There, at one mean-value k-point, away from Γ, VASP relaxed 26 defect structures with PBEsol, and then, with r²SCAN, the best at each charge that the defect held. A relaxation stops, often at its first step in the second functional, once it is predicted to gain under 4 meV more in the first or 8 meV in the second, and that gain is counted. One that runs out of steps may have up to 50 meV left. The size correction (after Kumagai and Oba) uses a static permittivity of 9.5 to 15.0 by axis. Of three sites it is on the one that is lowest at a charge of −2, by 0.02 and 0.35 eV in PBEsol. Its other charges were started only there, and on another site its levels may differ.", "VASP then ran HSE06 on seven of the defect's structures and on the perfect cell, with the atoms held. Those are the states that were stable in r²SCAN or might become so, and the hybrid hasn't tested any other charge. The valence-band top is the perfect cell's highest level, moved by r²SCAN's step from its k-point to the true top, and the gap of 4.4 eV is HSE06's by our DFT code.", "As the Fermi level rises through the gap, the defect's charge goes from +4 to +3, then +2, then +1, then 0, then −2. (+4/+3) lies 0.88 eV above the valence-band top and 3.53 eV below the conduction-band bottom. (+3/+2) lies 1.05 eV above the valence-band top and 3.36 eV below the conduction-band bottom. (+2/+1) lies 1.37 eV above the valence-band top and 3.03 eV below the conduction-band bottom. (+1/0) lies 2.32 eV above the valence-band top and 2.09 eV below the conduction-band bottom. (0/−2) lies 2.45 eV above the valence-band top and 1.95 eV below the conduction-band bottom. It takes more than one electron at once (negative U), and there the charge −1 lies 0.28 eV higher.", "Counting from the valence-band top, the study from r²SCAN's energies, in the same gap, has (+4/+3) at 0.69 eV; (+3/+2) at 0.89 eV; (+2/+1) at 1.41 eV; (+1/0) at 2.30 eV; (0/−2) at 2.35 eV.", "At a charge of −2, it has 1 O at 1.29 Å and 1 Se at 1.97 Å, where O had 2 Se at 1.84 Å (of which 1 Se is now 2.16 Å away), and lies 0.6 Å off the site, and one O atom has moved 1.9 Å off its site. At a charge of 0, it has 1 O at 1.24 Å and 1 Se at 1.81 Å, where O had 2 Se at 1.84 Å (of which 1 Se is now 4.09 Å away), and lies 1.5 Å off the site, and one Se atom has moved 1.1 Å off its site. At a charge of +1, with one unpaired electron and 59% of the atoms' spin on one Se, it has 1 O at 1.20 Å, where O had 2 Se at 1.84 Å (of which 2 Se are now 2.07 to 2.16 Å away), and lies 0.6 Å off the site, and one O atom has moved 1.6 Å towards the defect's site. At a charge of +2, it has 1 O at 1.18 Å, where O had 2 Se at 1.84 Å (of which 2 Se are now 2.15 to 2.36 Å away), and lies 0.9 Å off the site, and one Se atom has moved 1.2 Å away from the defect's site. At a charge of +3, with one unpaired electron and 82% of the atoms' spin on one Se and one O, it has 1 O at 1.14 Å, where O had 2 Se at 1.84 Å (of which 2 Se are now 2.65 to 3.03 Å away), and lies 1.0 Å off the site, and one Se atom has moved 1.4 Å away from the defect's site.", "At a charge of +4, HSE06 leaves a force of 1.1 eV/Å, net of any in the perfect cell, on an atom, so that state might gain up to some tenths of an eV by relaxing.", "No charge more positive than +4 was calculated, though it may reach one, so a level may be missing. Only the nearest neighbours are listed, so longer bonds may be left out.", "The charge +3 is stable by only 0.09 eV, which is within this method's error, so it may not be stable at all. HSE06 often makes so wide a gap too narrow, by a few tenths of an eV or, in the widest, by over 2 eV, so levels may lie further from one edge or both than is given, and one just inside the true gap may be missed."], "on_the_method": {"known_error": "Only two deep acceptors' levels were checked, which were 0.06 and 0.13 eV deeper than measured."}}, "run_times": {"this_property": ["Our DFT code, r²SCAN single point (32 atoms, 24 k-points): 18 s on 4 vCPUs (AMD EPYC).", "Our DFT code, HSE06 single point with band energies (32 atoms, 18 k-points, bands at 1 k-point): 2.3 min on 16 vCPUs (AMD EPYC).", "Our DFT code, r²SCAN single point with band energies (32 atoms, 75 k-points, bands at 4 k-points): 12 s on 16 vCPUs (AMD EPYC).", "Our DFT code, r²SCAN DFPT Γ-point phonons, permittivity and Born charges with their ground state (32 atoms, 24 k-points, further k-points of its own for the field's response): 1.7 min on 16 vCPUs (AMD EPYC).", "pydefect, finite-size charge corrections, 34 runs: 2 to 3 s each on 4 vCPUs, summing to 77 s.", "Its runs, timed or not, include those on the perfect crystal, and the semilocal search for the defect's structures."]}}